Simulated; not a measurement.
{"formula": "As8Se3", "space_group": "R-3m", "property": "optical response and colour of a metal", "method": {"name": "r²SCAN+rVV10", "program": "dft", "known_error": "In our tests on 21 metals, its reflectance near 633 nm missed the measured one by 4 percentage points in the median, but by 19 to 28 in copper, TiN and AuAl₂, and in an earlier test by 38 in VN."}, "notes": ["The spectrum is that of independent particles, without local fields or spin–orbit coupling. The free electrons' damping isn't calculated, but taken as 0.1 eV. The transitions between bands are smeared by 0.1 eV, and their lifetimes, which would smooth peaks and dips, are left out.", "A reflectance is a flat surface's at normal incidence, and the colour is that of its mirror reflection in daylight. They and ε are means over polarisations. The film is free-standing and has that mean ε, and the sunlight is AM1.5G. The sphere is far smaller than the wavelength, and a value for a range is a mean over photon energy.", "Local fields would change ε most for light polarised perpendicular to its layers.", "The lowest plasmon is taken as the first energy at which ε₁ rises through zero with an ε₂ under 2, or under 5 if that zero is sharp."], "structure": {"cell": {"a": 3.747, "c": 61.524}, "sites": [["As", "6c", 0, 0, 0.0973], ["As", "6c", 0, 0, 0.1771], ["As", "6c", 0, 0, 0.3618], ["As", "6c", 0, 0, 0.4517], ["Se", "3a", 0, 0, 0], ["Se", "6c", 0, 0, 0.2811]], "relaxed_in": "r²SCAN+rVV10", "starting_structure": "a guess, made by putting other elements into a known structure and scaling its cell"}, "values": {"unscreened_plasma_energy_of_free_electrons_eV": 1.52, "least_unscreened_plasma_energy_over_polarisations_eV": 1.34, "polarisation_of_plasmon_and_onset": "across c", "lowest_plasmon_eV": null, "interband_onset_eV": null, "reflectance_percent": {"450 nm": 61, "550 nm": 58, "633 nm": 55, "650 nm": 55}, "permittivity_at_633_nm": {"ε1": 22, "ε2": 30}, "interband_ε2": {"0.5 eV": 22, "0.75 eV": 17, "1 eV": 17, "1.25 eV": 18, "1.5 eV": 21, "2 eV": 31, "3 eV": 28, "5 eV": 7.3}, "colour_CIELAB": {"L*": 81, "a*": -1, "b*": -3, "C*": 3}, "sunlight_absorbed_by_an_opaque_piece_percent": 45, "daylight_through_a_10_nm_film_percent": 12, "width_of_hyperbolic_range_eV": 0.0, "absorption_of_a_small_sphere_in_water_um2_per_um3": {"400 to 700 nm": 6.9, "700 to 1350 nm": 2.3}, "mean_interband_ε2_from_800_to_2500_nm": 19}, "ground_state": {"method": "r²SCAN+rVV10", "program": "dft", "energy_above_hull_meV_per_atom": 22, "magnetic_order": "none"}, "notes_on_the_results": {"notes": ["The free electrons' plasma energy is 1.52 eV (1.6 across c and 1.3 along c). The plasmon is given for light polarised across c, where the crystal conducts best. That polarisation's ε₁ first rises through zero at 0.20 eV, but with an ε₂ of 59 that is too damped to count as a plasmon. That polarisation has no plasmon up to 19 eV.", "Up to 8 eV, the mean ε₂ of the transitions between bands has a local peak of 34 at 2.7 eV. For light polarised across c, the ε₂ of the transitions between bands is already over 1 at 0.3 eV, the lowest energy that is looked at, so no onset is given.", "At 633 nm, depending on the polarisation, it reflects 58% across c and 49% along c, a contrast of 9 points.", "The absorption of a small sphere of it in water has no strong, clear peak between 0.5 and 5 eV, but rises to 63 μm² per μm³ by 5 eV. The sphere's plasmon needs ε₁ near −3.5 and a small ε₂.", "From 7.74 eV to 8 eV, the highest that is looked at, ε₁ is negative for one polarisation and positive for another, and that is the widest of several such stretches. But to count as hyperbolic it has to be larger in size than ε₂ in both, and no such range is 0.05 eV wide. Within that stretch it comes nearest at 7.99 eV, where ε is −1.6 + 2.3i across c and 0.36 + 2.5i along c."]}, "run_times": {"this_property": ["r²SCAN+rVV10 single point with independent-particle optics (11 atoms, 289 k-points, 71 empty bands): 37 min on 4 vCPUs (AMD EPYC)."]}}